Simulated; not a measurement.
{"formula": "CuGeS3", "space_group": "P2_1/m", "property": "phonon spectrum", "method": {"name": "harmonic phonons by finite displacements in r²SCAN+rVV10", "program": "The DFT code for the forces and phonopy 4.13 for the interpolation, with our own scripts for the force constants and sums", "known_error": "In our tests on crystals that r²SCAN makes metals without moments, the entropy at 298 K was typically 2% from the measured one and at worst 13% too low (13 crystals), the highest optical frequency at Γ, without any longitudinal shift, typically 4% and at worst 14% (14), and the zone's boundary wasn't tested."}, "notes": ["The force constants are from frozen waves at 8 distinct wavevectors, on a superlattice that is at least 6 Å across. The softest waves were calculated again with more k-points.", "The electrons are smeared by 0.15 eV, which weakens any anomaly that comes from the Fermi surface.", "The sums over the modes are given whether or not the crystal survives to each temperature, and leave out anharmonicity, thermal expansion and the electrons' part.", "The k-points can move a metal's low modes far: in our tests a denser mesh raised one by half in one metal, and made a large imaginary one real in another.", "An instability that the Fermi surface causes between the calculated wavevectors could be missed, as could a weak one to a uniform strain.", "The Debye temperature is that of a Debye spectrum with the same mean frequency, and can lie far from the usual one, which rests on the sound waves.", "The dispersion's lines are in the reciprocal axes of the conventional cell, and run from Γ up to the wave that doubles the primitive cell. A point with * is interpolated, which is least sure for the lowest branches, and can make a real mode imaginary. On a superlattice under 10 Å across, a low mode with * can be off by half or more, as one was in our test of HfVGe.", "Wavevectors q are in the reciprocal axes of the conventional cell."], "caution": "Some of these results are doubtful; see the notes after them.", "values": {"has_imaginary_modes": false, "highest_frequency_cm-1": 450, "optical_frequencies_at_gamma_cm-1": [43, 53, 59, 64, 92, 97, 102, 106, 111, 165, 167, 220, 224, 225, 226, 237, 240, 324, 327, 359, 361, 368, 372, 374, 378, 416, 450], "frequencies_at_zone_boundary_cm-1": {"q = (0, 0, 1/2)": [26, 32, 33, 36, 42, 44, 70, 91, 97, 102, 107, 109, 165, 167, 221, 223, 225, 228, 237, 240, 325, 327, 359, 362, 368, 371, 376, 376, 419, 447], "q = (1/2, 0, 1/2)": [44, 51, 51, 52, 60, 60, 68, 68, 99, 103, 113, 116, 176, 179, 216, 218, 226, 233, 236, 237, 320, 321, 353, 361, 364, 364, 366, 374, 425, 425], "q = (1/2, 0, 0)": [47, 51, 55, 55, 60, 61, 67, 68, 99, 102, 111, 112, 177, 180, 217, 218, 226, 232, 236, 237, 320, 321, 353, 361, 364, 364, 366, 374, 425, 426], "q = (1/2, 1/2, 1/2)": [80, 80, 101, 101, 106, 106, 114, 114, 129, 129, 139, 139, 173, 173, 182, 182, 268, 268, 288, 288, 329, 329, 356, 356, 375, 375, 386, 386, 394, 394], "q = (0, 1/2, 1/2)": [80, 80, 101, 101, 113, 113, 127, 127, 130, 130, 142, 142, 159, 159, 171, 171, 268, 268, 308, 308, 319, 319, 364, 364, 373, 373, 381, 381, 398, 398], "q = (1/2, 1/2, 0)": [81, 81, 101, 101, 107, 107, 114, 114, 128, 128, 139, 139, 173, 173, 182, 182, 268, 268, 288, 288, 329, 329, 356, 356, 375, 375, 386, 386, 394, 394], "q = (0, 1/2, 0)": [82, 82, 101, 101, 113, 113, 127, 127, 130, 130, 143, 143, 159, 159, 171, 171, 268, 268, 308, 308, 319, 319, 364, 364, 373, 373, 381, 381, 398, 398]}, "dispersion_cm-1": {"(ζ, 0, 0)": {"ζ = 0": [0, 0, 0, 43, 53, 59, 64, 92, 97, 102, 106, 111, 165, 167, 220, 224, 225, 226, 237, 240, 324, 327, 359, 361, 368, 372, 374, 378, 416, 450], "ζ = 1/4*": [25, 33, 47, 51, 57, 67, 78, 84, 85, 92, 104, 118, 170, 173, 218, 223, 229, 232, 232, 237, 322, 324, 357, 360, 366, 367, 370, 377, 417, 441], "ζ = 1/2": [47, 51, 55, 55, 60, 61, 67, 68, 99, 102, 111, 112, 177, 180, 217, 218, 226, 232, 236, 237, 320, 321, 353, 361, 364, 364, 366, 374, 425, 426]}, "(0, ζ, 0)": {"ζ = 0": [0, 0, 0, 43, 53, 59, 64, 92, 97, 102, 106, 111, 165, 167, 220, 224, 225, 226, 237, 240, 324, 327, 359, 361, 368, 372, 374, 378, 416, 450], "ζ = 1/4*": [44, 53, 63, 70, 88, 91, 92, 105, 106, 118, 156, 159, 161, 164, 197, 199, 231, 234, 285, 286, 319, 319, 361, 367, 370, 371, 380, 382, 402, 421], "ζ = 1/2": [82, 82, 101, 101, 113, 113, 127, 127, 130, 130, 143, 143, 159, 159, 171, 171, 268, 268, 308, 308, 319, 319, 364, 364, 373, 373, 381, 381, 398, 398]}, "(0, 0, ζ)": {"ζ = 0": [0, 0, 0, 43, 53, 59, 64, 92, 97, 102, 106, 111, 165, 167, 220, 224, 225, 226, 237, 240, 324, 327, 359, 361, 368, 372, 374, 378, 416, 450], "ζ = 1/4*": [15, 18, 24, 39, 47, 55, 67, 92, 97, 102, 106, 110, 165, 167, 220, 223, 225, 227, 237, 240, 325, 327, 359, 361, 368, 371, 374, 378, 418, 449], "ζ = 1/2": [26, 32, 33, 36, 42, 44, 70, 91, 97, 102, 107, 109, 165, 167, 221, 223, 225, 228, 237, 240, 325, 327, 359, 362, 368, 371, 376, 376, 419, 447]}}, "density_of_states": {"bin_width_cm-1": 25, "percent_of_modes": [0, 3, 7, 11, 13, 4, 9, 3, 5, 5, 3, 2, 8, 1, 13, 10, 3, 1]}, "mean_frequency_cm-1": 219, "mean_frequency_by_element_cm-1": {"Cu": 150, "Ge": 202, "S": 248}, "debye_temperature_of_the_mean_frequency_K": 421, "widest_gap_cm-1": 20, "branch_groups": [{"branches": 22, "range_cm-1": [0, 329], "kinetic_energy_percent": {"S": 54, "Cu": 27, "Ge": 20}}, {"branches": 8, "range_cm-1": [349, 450], "kinetic_energy_percent": {"S": 78, "Ge": 21}}], "zero_point_energy_meV_per_atom": 40.8, "vibrational_free_energy_meV_per_atom": {"50 K": 40, "100 K": 37, "200 K": 20, "298 K": -6, "600 K": -128, "1000 K": -348}, "vibrational_entropy_J_per_K_mol_atoms": {"50 K": 3.5, "100 K": 10.1, "200 K": 21.5, "298 K": 29.9, "600 K": 46.3, "1000 K": 58.8}, "isochoric_heat_capacity_J_per_K_mol_atoms": {"50 K": 6.3, "100 K": 12.8, "200 K": 19.7, "298 K": 22.3, "600 K": 24.2, "1000 K": 24.7}, "isochoric_specific_heat_at_298_K_J_per_g_K": 0.479, "mean_on_site_force_constant_N_per_m": {"Cu": 117, "Ge": 243, "S": 143}, "rms_displacement_along_one_axis_at_298_K_Å": {"Cu": 0.129, "Ge": 0.108, "S": 0.122}, "rms_displacement_along_one_axis_at_0_K_Å": {"Cu": 0.051, "Ge": 0.043, "S": 0.056}, "rms_displacement_by_axis_at_298_K_Å": {"Cu": {"a": 0.104, "b": 0.104, "c": 0.167}, "Ge": {"a": 0.091, "b": 0.089, "c": 0.136}, "S": {"a": 0.116, "b": 0.103, "c": 0.144}}}, "structure": {"cell": {"a": 6.501, "b": 3.422, "c": 9.351, "beta": 99.45}, "sites": [["Cu", "2e", 0.1761, 0.25, 0.175], ["Ge", "2e", 0.2982, 0.25, 0.695], ["S", "2e", 0.06, 0.25, 0.843], ["S", "2e", 0.6001, 0.25, 0.8462], ["S", "2e", 0.7408, 0.25, 0.4592]], "relaxed_in": "r²SCAN+rVV10", "starting_structure": "a calculated one from the Alexandria database"}, "ground_state": {"method": "r²SCAN+rVV10", "program": "dft", "energy_above_hull_meV_per_atom": 99, "magnetic_order": "none"}, "notes_on_the_results": {"notes": ["The zone's boundary is listed only where a wave doubles the cell. The softest mode there has 42% of its kinetic energy on S, 33% on Cu and 26% on Ge, and moves the atoms mostly along b.", "The displacements are rough, since they rest on long waves that slide layers, chains or molecules past one another.", "The remaining notes are on the crystal's structure and ground state.", "The crystal's relaxation moved far from the starting structure."]}, "run_times": {"this_property": ["r²SCAN+rVV10 single point, 94 runs: from 11 s (10 atoms, 384 k-points) to 2.2 min (20 atoms, 480 k-points) on 16 vCPUs, summing to 59 min.", "phonopy, phonon spectrum and thermal properties from given force constants (10 atoms): 2 s on 4 vCPUs (AMD EPYC).", "phonopy, phonon density of states from given force constants (10 atoms): 1 s on 4 vCPUs (AMD EPYC).", "phonopy, phonon dispersion from given force constants (10 atoms): 1 s on 4 vCPUs (AMD EPYC).", "Together these used 16 vCPU-hours."]}}